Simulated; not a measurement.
{"formula": "AlWO4", "space_group": "C2/m", "property": "core-level shift in X-ray photoemission", "of": {"line": "W 4f", "reference": "tungsten, in space group 229"}, "method": {"name": "r²SCAN without a U or spin–orbit coupling, with a core electron taken out of one atom in a supercell of 72 atoms, and the valence electrons relaxed (ΔSCF). Our own script subtracts the reference crystal's result", "program": "VASP 6.6.1, with our DFT code and pydefect 0.10.1 for a charged supercell's images", "known_error": "In our tests on 16 lines of oxides with a gap, 11 shifts were 0.4 to 1.5 eV above the measured ones, by 1.1 on average, and the others, which were Ti's and those of the narrow-gap Bi₂O₂Se, were up to 0.8 below them."}, "notes": ["The hole leaves the supercell charged. The screening part includes a correction of +0.44 eV for its periodic images, with the electrons' permittivity of 4.1 to 6.8 that our DFT code gives in r²SCAN.", "Counted from the valence band's top, as the known error's measurements of such crystals are too, a shift tells as much of that top as of the atom's charge. Counted from the Fermi level, as most spectra are, the line would lie higher by up to that top's real distance from the conduction band. The top is r²SCAN's, whose error differs between kinds of state, so a small shift between two crystals with unlike tops may be the functional's.", "A positive shift is a higher binding energy than the reference's. The initial-state part is from the level's depth in the ground state, and the screening part is positive where the hole is screened less well than in the reference. Satellites, vibrations and surfaces are left out.", "The level's depth is from the crystal's own cell, and the screening part from two runs of the supercell with the same settings, with the hole and without. There the hole's atom is a species of its own, and the others may have softer PAW files.", "The reference was calculated at its measured structure.", "The remaining notes are on the crystal's structure and ground state.", "In our tests on oxides, the gap in r²SCAN with a U missed measured ones by 0.5 eV on average, and was about as often too wide as too narrow."], "caution": "The crystal's structure or ground state is in some doubt; see the notes after the results.", "values": {"binding_energy_from_the_valence_band_top_eV": 33.37, "binding_energy_shift_eV": 1.97, "initial_state_part_eV": 0.89, "screening_part_eV": 1.08, "counted_from": "the valence band's top", "reference_counted_from": "the Fermi level"}, "structure": {"cell": {"a": 9.114, "b": 5.726, "c": 4.563, "beta": 92.34}, "sites": [["Al", "4i", 0.2393, 0, 0.5107], ["W", "4g", 0, 0.272, 0], ["O", "4i", 0.0972, 0, 0.8008], ["O", "4i", 0.3849, 0, 0.2219], ["O", "8j", 0.1506, 0.2544, 0.3028]], "relaxed_in": "r²SCAN+U (U = 3 eV on W)", "starting_structure": "a measured one from the Crystallography Open Database"}, "ground_state": {"method": "r²SCAN+U", "program": "our DFT code", "energy_above_hull_meV_per_atom": 0, "magnetic_order": "none"}, "notes_on_the_results": {"notes": ["The remaining notes are on the crystal's structure and ground state.", "One compound that might be among its lowest competing phases, W₈O₂₁ (from the Materials Project, space group Pbam, with 116 atoms in its primitive cell), went uncalculated, so the energy above the hull may be too low."]}, "run_times": {"this_property": ["Our DFT code, r²SCAN DFPT permittivity and Born charges with their ground state (12 atoms, 160 k-points, further k-points of its own for the field's response): 14 s on 16 vCPUs (AMD EPYC).", "pydefect, image-charge correction: 2 s on 4 vCPUs (Intel Xeon).", "Its runs, timed or not, include those on its reference."]}}